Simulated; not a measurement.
{"formula": "Na2Mn2TaSe6", "space_group": "C2/m", "property": "relaxed structure and formation energy", "method": {"name": "r²SCAN", "program": "dft", "known_error": "On magnetic metals in our tests, it missed measured formation enthalpies by 0.08 eV per atom and volumes by 2% on average. Its competing phases and elements may have used any of our builds. Put on one zero, their energies agreed within 0.13 meV per atom in nine of ten, but about one magnetic run in fifty ended in another state."}, "notes": ["A learned potential took the relaxation's first steps, and DFT finished it. No distortion of lower symmetry was looked for, except any that an order of spins or orbitals brings, so the crystal may be unstable against one.", "The values with spin–orbit coupling rest on a further run, with no atom moved and the spins started along c. All the others leave it out.", "The hull is built from a list of measured and predicted phases of these elements, in the same method. Most of those were relaxed by a learned potential and then loosely by DFT, which in a few left the potential's cell as it was.", "In our tests the cohesive energies of 22 transition metals missed by 0.4 eV per atom on average, and a compound carries its elements' errors in proportion.", "A label such as Se1 counts that element's sites, in the structure's order.", "Our list of phases has no other structure of this formula, so none was compared.", "r²SCAN can give a metal moments that are too large, or that the real one lacks, and can choose the wrong order."], "caution": "Some of these results are doubtful; see the notes after them.", "values": {"formation_energy_eV_per_atom": -0.991, "energy_above_hull_meV_per_atom": 24, "cohesive_energy_eV_per_atom": 3.88, "band_gap_eV": 0.0, "states_at_fermi_level_per_eV_per_atom": 0.14, "unenhanced_sommerfeld_coefficient_mJ_per_K2_per_mol_of_atoms": 0.34, "density_g_per_cm3": 5.2, "volume_Å3_per_atom": 23.55, "magnetic_order": "antiferromagnetic", "kind_of_order_is_decided_in_this_method": true, "net_moment_μB_per_formula_unit": 0.0, "formation_energy_with_spin_orbit_eV_per_atom": -0.99, "band_gap_with_spin_orbit_eV": 0.0, "states_at_fermi_level_with_spin_orbit_per_eV_per_atom": 0.15, "dimensions_of_bonding": 3, "is_polar": false, "nearest_neighbours_Å": {"Ta–Se": 2.56, "Mn–Se": 2.6, "Na–Se": 2.96}, "neighbours": {"Na": "6 Se (2 at 2.96, 2 at 2.97 and 2 at 2.98 Å) [NaSe₆ octahedron, angles 77 to 102°]", "Mn": "6 Se (2 at 2.60, 2 at 2.61 and 2 at 2.76 Å) [MnSe₆ octahedron, angles 85 to 93°]", "Ta": "6 Se (4 at 2.56 and 2 at 2.63 Å) [TaSe₆ octahedron]", "Se1": "2 Mn at 2.60 Å, 1 Ta at 2.63 Å and 2 Na at 2.97 Å", "Se2": "1 Ta at 2.56 Å, 2 Mn at 2.61 and 2.76 Å and 2 Na at 2.96 and 2.98 Å"}, "shortest_distances_of_other_pairs_Å": {"Mn–Ta": 3.67, "Mn–Mn": 3.71, "Na–Na": 3.72}, "lowest_mixture_of_other_formulas": [{"formula": "Na3TaSe4", "space_group": "Fdd2", "share_of_atoms": 0.485, "formation_energy_eV_per_atom": -1.192, "structure_is_by_analogy": true}, {"formula": "MnSe", "space_group": "F-43m", "share_of_atoms": 0.303, "formation_energy_eV_per_atom": -0.94, "structure_is_from": "the Materials Project"}, {"formula": "TaSe3", "space_group": "P2_1/m", "share_of_atoms": 0.121, "formation_energy_eV_per_atom": -0.749, "structure_is_from": "the Materials Project"}, {"formula": "MnSe2", "space_group": "P-3m1", "share_of_atoms": 0.091, "formation_energy_eV_per_atom": -0.675, "structure_is_by_analogy": true}], "energy_above_that_mixture_meV_per_atom": 24}, "structure": {"cell": {"a": 6.688, "b": 11.063, "c": 7.392, "beta": 108.69}, "sites": [["Na", "4g", 0, 0.1683, 0], ["Mn", "4h", 0, 0.3322, 0.5], ["Ta", "2c", 0, 0, 0.5], ["Se", "4i", 0.2589, 0, 0.2962], ["Se", "8j", 0.2286, 0.1631, 0.7141]], "relaxed_in": "r²SCAN", "before_relaxation": {"source": "a calculated one from the Alexandria database", "space_group": "C2/m", "cell": {"a": 6.67, "b": 11.121, "c": 7.483, "beta": 108.36}, "sites": [["Na", "4g", 0, 0.166, 0], ["Mn", "4h", 0, 0.3291, 0.5], ["Ta", "2c", 0, 0, 0.5], ["Se", "4i", 0.2649, 0, 0.3012], ["Se", "8j", 0.2307, 0.1645, 0.7113]]}}, "notes_on_the_results": {"notes": ["The states at the Fermi level are averaged over about 0.1 eV. Its bands overlap so little that this average may be what gives it most of them, so they and the Sommerfeld coefficient are only rough.", "Through its 6 Se, Na shares edges with 3 Na, 4 Mn and 2 Ta, and corners with 4 Mn and 2 Ta. Through its 6 Se, Mn shares edges with 4 Na, 3 Mn and 3 Ta, and corners with 4 Na. Through its 6 Se, Ta shares edges with 4 Na and 6 Mn, and corners with 4 Na.", "The formation energy is relative to bcc Na, antiferromagnetic δ-Mn (lower in r²SCAN than its usual form), bcc Ta and trigonal Se.", "The MnSe in the mixture lies 40 meV per atom below its usual form, which is in space group Fm-3m (COD 1541251).", "The MnSe₂ in the mixture lies 46 meV per atom below a measured form, which is in space group Pa-3 (COD 1010097).", "In its magnetic order, a distortion strains the crystal by up to 0.3% and shifts atoms by up to 0.01 Å, which is averaged out in the structure that is given. Before that averaging, Mn has 6 Se at 2.59 to 2.77 Å.", "It has no gap, as the valence and conduction bands overlap, by at least 0.10 eV.", "With spin–orbit coupling it has no gap, as the valence and conduction bands overlap by at least 0.09 eV. Without it there is none, as they overlap by at least 0.10 eV. The two overlaps come from different k-points, so a change in them needn't all be the coupling's.", "Its bands, in r²SCAN, touch or overlap only slightly, and that functional can close a real gap."]}, "run_times": {"relaxation_and_ground_state": ["The learned potential PET-OMat, first guess at the structure, which DFT may not use (11 atoms): 10 s on 4 vCPUs (AMD EPYC).", "r²SCAN single point (11 atoms, 45 k-points, spin-polarised): 20 s on 4 vCPUs (Intel Xeon).", "r²SCAN single point, 25 runs (spin-polarised): from 10 s (11 atoms, 180 k-points, light settings) to 2.6 min (22 atoms, 224 k-points) on 16 vCPUs, summing to 17 min.", "r²SCAN relaxation, 3 runs (spin-polarised): from 40 s (11 atoms, 180 k-points, 6 steps) to 75 s (22 atoms, 90 k-points, 6 steps) on 16 vCPUs (Intel Xeon), summing to 2.9 min.", "r²SCAN single point with band energies, 2 runs (22 atoms, 224 k-points, spin-polarised): 1.9 min (bands at 22 k-points) and 3.2 min (bands at 274 k-points) on 16 vCPUs (Intel Xeon).", "r²SCAN single point with density of states (22 atoms, 60 k-points, 480-point k-mesh for the density of states, spin-polarised): 2.5 min on 16 vCPUs (Intel Xeon).", "r²SCAN+SOC single point with density of states (22 atoms, 60 k-points, 480-point k-mesh for the density of states): 81 min on 16 vCPUs (Intel Xeon).", "r²SCAN+SOC single point with band energies (22 atoms, 60 k-points, bands at 14 k-points): 95 s on 16 vCPUs (Intel Xeon).", "Together these used 30 vCPU-hours."]}}